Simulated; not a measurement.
{"formula": "La2Ir4InSb3", "space_group": "P-4m2", "property": "optical response and colour of a metal", "method": {"name": "r²SCAN", "program": "dft", "known_error": "In our tests on 21 metals, its reflectance near 633 nm missed the measured one by 4 percentage points in the median, but by 19 to 28 in copper, TiN and AuAl₂, and in an earlier test by 38 in VN."}, "notes": ["The spectrum is that of independent particles, without local fields or spin–orbit coupling. The free electrons' damping isn't calculated, but taken as 0.1 eV. The transitions between bands are smeared by 0.1 eV, and their lifetimes, which would smooth peaks and dips, are left out.", "A reflectance is a flat surface's at normal incidence, and the colour is that of its mirror reflection in daylight. They and ε are means over polarisations. The film is free-standing and has that mean ε, and the sunlight is AM1.5G. The sphere is far smaller than the wavelength, and a value for a range is a mean over photon energy. The dip is the lowest clear local minimum from 390 to 750 nm, and its place is only rough.", "r²SCAN misplaces the f levels of La, so the transitions from or to them are unreliable.", "The lowest plasmon is taken as the first energy at which ε₁ rises through zero with an ε₂ under 2, or under 5 if that zero is sharp. The strongest peak of energy loss can lie far higher. Over 8 eV ε₁ often grazes zero, so the plasmon can be many eV wide, and another zero could have counted. Its energy hasn't been tested against measurement."], "values": {"unscreened_plasma_energy_of_free_electrons_eV": 3.39, "least_unscreened_plasma_energy_over_polarisations_eV": 2.72, "polarisation_of_plasmon_and_onset": "across c", "lowest_plasmon_eV": 15.79, "interband_onset_eV": null, "reflectance_percent": {"450 nm": 43, "550 nm": 44, "633 nm": 43, "650 nm": 43}, "permittivity_at_633_nm": {"ε1": 5.2, "ε2": 14}, "dip_in_reflectance": {"wavelength_nm": 630, "reflectance_percent": 43}, "interband_ε2": {"0.5 eV": 33, "0.75 eV": 29, "1 eV": 22, "1.25 eV": 20, "1.5 eV": 17, "2 eV": 14, "3 eV": 12, "5 eV": 8.6}, "colour_CIELAB": {"L*": 73, "a*": -3, "b*": 1, "C*": 3}, "sunlight_absorbed_by_an_opaque_piece_percent": 50, "daylight_through_a_10_nm_film_percent": 29, "width_of_hyperbolic_range_eV": 0.0, "absorption_of_a_small_sphere_in_water_um2_per_um3": {"400 to 700 nm": 15, "700 to 1350 nm": 7.1}, "mean_interband_ε2_from_800_to_2500_nm": 24}, "structure": {"cell": {"a": 4.426, "c": 11.062}, "sites": [["La", "2g", 0, 0.5, 0.2507], ["Ir", "1a", 0, 0, 0], ["Ir", "1b", 0.5, 0.5, 0], ["Ir", "2g", 0, 0.5, 0.6358], ["In", "1c", 0.5, 0.5, 0.5], ["Sb", "1d", 0, 0, 0.5], ["Sb", "2g", 0, 0.5, 0.867]], "relaxed_in": "r²SCAN", "starting_structure": "a calculated one from the Alexandria database"}, "ground_state": {"method": "r²SCAN", "program": "dft", "energy_above_hull_meV_per_atom": 15, "magnetic_order": "none"}, "notes_on_the_results": {"notes": ["The free electrons' plasma energy is 3.39 eV (3.7 across c and 2.7 along c). The plasmon is given for light polarised across c, where the crystal conducts best. That polarisation's ε₁ first rises through zero at 1.07 eV, but with an ε₂ of 16 that is too damped to count as a plasmon. The lowest zero that is sharp, or has little loss, is the plasmon at 15.79 eV.", "For light polarised across c, the ε₂ of the transitions between bands is already over 1 at 0.3 eV, the lowest energy that is looked at, so no onset is given. A clear window, in which it stays under 1 just above the plasmon, is looked for only where the plasmon lies under 5 eV.", "The absorption of a small sphere of it in water has no strong, clear peak between 0.5 and 5 eV, but rises to 46 μm² per μm³ by 5 eV. The sphere's plasmon needs ε₁ near −3.5 and a small ε₂.", "From 1.08 eV to 1.67 eV, ε₁ is negative for one polarisation and positive for another, and that is the widest of several such stretches. But to count as hyperbolic it has to be larger in size than ε₂ in both, and no such range is 0.05 eV wide. Within that stretch it comes nearest at 1.40 eV, where ε is 6.3 + 17i across c and −8.2 + 21i along c."]}, "run_times": {"this_property": ["r²SCAN single point with independent-particle optics (10 atoms, 294 k-points, 147-point k-mesh for the optics, 182 bands, k·p interpolation between the k-points): 2.7 min on 4 vCPUs (Intel Xeon)."]}}